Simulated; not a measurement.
{"step": "Al(CH2CHCH2)(N(CH3)2)2* → Al(CH2CHCH2)(N(CH3)2)* + N(CH3)2*", "face": "CoAl(110)", "about": "Part of a network of reactions for the thermal atomic layer deposition of CoAl on itself. The slab was cut from the crystal at rev-vdW-DF2's lattice (a = 2.839 Å), and is 6.2 Å thick, with its lowest 50% of atoms held and Al and Co outermost. It's the face that NiAl and RhAl have lowest in rev-vdW-DF2, and its surface energy is 5% above that of CoAl's own lowest, (210), at the middle of the film's range of chemical potentials. In rev-vdW-DF2's tests of this slab with Cl, CO and an adatom, a finer k-mesh than the energies' moved an energy of adsorption by up to 0.02 eV (0.8%), a wider cell (where the site was the same) by 0.006 eV (0.3%), and more held layers by 0.04 eV (1.9%), where the percentages are of those energies' mean size. The clean slab has no moment in rev-vdW-DF2, but r²SCAN+rVV10 has a magnetic state that is 41 meV an atom lower, which isn't used.", "method": "Plane-wave PAW DFT in our DFT code. rev-vdW-DF2 made the structures and vibrations, from starts that learned potentials proposed, and r²SCAN+rVV10, optB88-vdW and RPBE are single points on those structures. optB88-vdW is close kin to rev-vdW-DF2, so their agreement shows little, and RPBE has no dispersion, so it binds large fragments too weakly. A star marks what is adsorbed. Each fragment is alone in its cell on a clean face, where a film that grows is crowded and rough. Energies are electronic, with no zero-point energy unless they say so. The slab is Al56Co56, with its lowest 56 atoms held, in a cell of 1.60 nm² by 25 Å, with a dipole correction. Its k-mesh is 2×2 shifted for structures and 2×2 shifted for energies, which are extrapolated from a Gaussian smearing of 0.2 eV. Each energy had a search for lower electronic states. rev-vdW-DF2's also tested for a magnet, and the other methods have spin only where it found one. Wavenumbers are with the slab held still, so by the reduced mass the stretch of a bond to one of its atoms is too low, by up to about half where that atom is much the lighter. Reactants and products are each at their lowest found, and apart, from runs that aren't among those timed here. Free molecules and solids were relaxed in rev-vdW-DF2 too, in cells and meshes of their own, and each method has one cutoff for them and the slab. Atoms count as bonded within 1.22 times the sum of their covalent radii plus 0.1 Å, and hollows of different stacking aren't told apart.", "search": "The learned potential PET-MAD began 18 scans and 40 guesses with the bonds half made, and refined the lowest, which it also tried at 24 other places. Another learned potential climbed from 32 copies of the lowest tops. DFT tried 3 of the lowest paths, and a lower one may exist. Moves between sites and conformers are taken to be faster than the step. One calculator jumped between all these structures, which is the likely cause of any warning on its trajectory's energy.", "known_errors": ["Against 15 barriers of small molecules on Ru, Rh, Ir and NiAl, derived from measurements (three are those of functionals that match molecular beams, one of them RPBE), the mean absolute error was 0.41 eV (46% of the mean size) in rev-vdW-DF2, 0.50 (55%) in r²SCAN+rVV10, 0.35 (39%) in optB88-vdW and 0.16 (18%) in RPBE. On average rev-vdW-DF2 put the 7 from the gas 0.56 eV (77%) too low, the 5 splittings on the surface 0.29 eV (31%) too low and the 3 recombinations 0.28 eV (22%) too high. In rev-vdW-DF2, 29 differences between them of over 0.2 eV (0.87 on average) were 58% off, and 86% had the right sign. So rev-vdW-DF2 missed our pass mark (0.2 eV and 25%, with differences under 50% off and 85% right in sign). RPBE met it. Trends between faces are barely tested. No measured case had a halogen, a precursor or a large ligand, or was on Mo or a silicide.", "In all 26 whole reactions that were checked against tabulated enthalpies (of metal halides, carbonyls and RuO₄), all four methods put the way from the gaseous precursor to the film too far uphill, by a mean 1.6 to 1.9 eV a molecule (47% to 57% of the mean size). Their spread doesn't show this error, and how it's shared among the steps is unknown.", "A random 162 steps were searched again on PET-MAD alone, about three times as hard and from another seed. In rev-vdW-DF2 its top was over 0.1 eV lower (about 14% of a typical barrier) in 24, and that much higher in 11. Only 10 of the lower ones were converged saddles that lead to the products, and those were at most 0.5 eV lower.", "As a test of the program alone, VASP made r²SCAN+rVV10 single points on the same structures for 1099 steps of smaller fragments without spin. Its barriers differed from our DFT code's by a mean 0.004 eV (0.6% of their mean size), and by at most 0.03."], "outcome": "The top is a saddle that was converged on DFT's forces, with a negative curvature along its mode. DFT relaxations from its two sides gave the structures before and after it. Those could stop at 0.05 eV/Å, so either may be a shelf and no true minimum.", "top_above_the_reactants_eV": {"rev-vdW-DF2": 0.56, "r²SCAN+rVV10": 0.3, "optB88-vdW": 0.67, "RPBE": 0.48, "range": "0.37 eV, 74% of their mean size (0.37 eV without RPBE)"}, "top_above_the_free_molecule_eV": {"rev-vdW-DF2": -2.83, "r²SCAN+rVV10": -3.33, "optB88-vdW": -2.66, "RPBE": -0.68, "range": "2.65 eV, 112% of their mean size (0.67 eV without RPBE)", "signs": "agree"}, "reaction_energy_eV": {"rev-vdW-DF2": 0.16, "r²SCAN+rVV10": -0.08, "optB88-vdW": 0.29, "RPBE": 0.24, "range": "0.37 eV, 192% of their mean size (0.37 eV without RPBE)", "signs": "differ"}, "rates": {"about": "By transition-state theory, at kT/h over the highest in free energy of the top and the two sides, with no tunnelling, diffusion or count of equivalent paths. Where two fragments meet, a constant is per site, and is to be multiplied by both coverages. The adsorbate's atoms vibrate harmonically on a rigid slab, with imaginary modes and those under 50 cm⁻¹ raised to that, which understates the entropy of what is loosely bound.", "°C": [200, 300, 400], "forward": {"rev-vdW-DF2_zero_point_change_to_the_top_eV": -0.02, "rev-vdW-DF2_prefactor_over_the_top_at_300_°C_per_s": "1.1e+14", "log10_rate_constant_per_s": {"rev-vdW-DF2": [8.2, 9.3, 10.1], "r²SCAN+rVV10": [11.0, 11.6, 12.0], "optB88-vdW": [7.0, 8.3, 9.2], "RPBE": [9.0, 10.0, 10.6], "range": [4.0, 3.3, 2.8], "range_without_RPBE": [4.0, 3.3, 2.8]}}, "backward": {"rev-vdW-DF2_zero_point_change_to_the_top_eV": 0.04, "rev-vdW-DF2_prefactor_over_the_top_at_300_°C_per_s": "3.8e+13", "log10_rate_constant_per_s": {"rev-vdW-DF2": [8.9, 9.7, 10.3], "r²SCAN+rVV10": [9.1, 9.9, 10.5], "optB88-vdW": [9.0, 9.8, 10.4], "RPBE": [10.5, 11.0, 11.5], "range": [1.6, 1.3, 1.2], "range_without_RPBE": [0.2, 0.2, 0.2]}}, "from_the_gas": {"about": "Of an ideal gas that is trapped at every collision, and then either leaves or takes this step, on 15 sites a nm².", "collisions_per_site_and_s_at_10_Pa": [6500.0, 5900.0, 5400.0], "log10_chance_per_collision": {"rev-vdW-DF2": [0.0, 0.0, 0.0], "r²SCAN+rVV10": [0.0, 0.0, 0.0], "optB88-vdW": [0.0, 0.0, 0.0], "RPBE": [-1.2, -2.3, -3.1], "range": [1.2, 2.3, 3.1], "range_without_RPBE": [0.0, 0.0, 0.0]}}}, "in_rev-vdW-DF2": {"apart": {"Al(CH2CHCH2)(N(CH3)2)2*": "Al to 2 Al and 1 Co; C to 1 Al and 2 Co; C to 1 Co; N to 1 Al (×2)", "Al(CH2CHCH2)(N(CH3)2)*": "Al to 2 Al and 1 Co; C to 1 Al and 2 Co; H to 1 Co; C to 1 Co; N to 1 Al", "N(CH3)2*": "N to 1 Al and 1 Co; H to 1 Co"}, "along_the_path": {"before": {"eV_against_the_top_on_the_structures_mesh": -0.49, "parting_Al1–N23_Å": 1.95, "bonded": "Al to 2 Al and 2 Co; C to 1 Co (×3); N to 1 Al"}, "top": {"eV_against_the_top_on_the_structures_mesh": 0.0, "parting_Al1–N23_Å": 2.44, "bonded": "Al to 2 Al and 2 Co; C to 1 Co (×2); C to 1 Al and 1 Co; N to 1 Al"}, "after": {"eV_against_the_top_on_the_structures_mesh": -0.35, "parting_Al1–N23_Å": 3.34, "bonded": "Al to 2 Al and 2 Co; C to 1 Co (×3); N to 1 Al and 1 Co; H to 1 Co"}}, "at_the_top": {"bonds_to_the_slab_Å": {"Al1–Co(s)": [2.33, 2.48], "Al1–Al(s)": [2.62, 2.93], "C2–Co(s)": [2.1], "C5–Co(s)": [2.12], "C5–Al(s)": [2.55], "C7–Co(s)": [2.04], "N23–Al(s)": [2.03]}, "own_bonds_Å": {"Al1–C2": 2.29, "C2–C5": 1.49, "C5–C7": 1.44, "Al1–N14": 1.81, "C10–N14": 1.45, "N14–C15": 1.46, "Al1–N23": 2.44, "C19–N23": 1.48, "N23–C24": 1.47}, "bader_charge_e": -0.3, "bader_charges_e": {"Al1": 2.0, "C2": -0.41, "C5": -0.21, "C7": -0.19, "C10": 0.36, "N14": -1.4, "C15": 0.33, "C19": 0.3, "N23": -1.32, "C24": 0.29}, "work_function_eV": {"clean": 5.01, "with_it": 4.25}, "d_band_centre_of_the_bonded_atoms_when_clean_eV": -0.72, "largest_move_of_a_slab_atom_Å": 0.25, "wavenumbers_cm-1": "163i 39 61 81 99 110 123 133 158 173 186 193 208 229 233 246 276 290 301 310 319 340 388 408 442 473 495 628 695 736 874 890 897 936 970 1004 1033 1055 1057 1078 1087 1107 1113 1121 1142 1150 1178 1205 1251 1329 1370 1387 1391 1395 1401 1415 1421 1423 1425 1430 1431 1438 1448 1468 2789 2802 2845 2850 2877 2877 2883 2888 2916 2943 2947 2950 2963 2966 2974 3006 3055", "structure_Å": "Al1 0.00 0.00 1.82; C2 1.95 1.17 2.08; H3 1.18 1.48 2.83; H4 2.53 0.35 2.53; C5 2.80 2.38 1.85; H6 2.32 3.32 2.13; C7 4.23 2.34 1.99; H8 4.72 3.24 2.37; H9 4.67 1.42 2.38; C10 0.56 -0.35 4.72; H11 1.11 -1.20 5.15; H12 -0.18 -0.03 5.49; H13 1.27 0.47 4.59; N14 -0.10 -0.71 3.48; C15 -1.03 -1.81 3.71; H16 -1.81 -1.52 4.45; H17 -1.55 -2.09 2.78; H18 -0.52 -2.71 4.10; C19 -2.56 1.24 2.75; H20 -2.85 0.25 2.36; H21 -3.47 1.86 2.83; H22 -2.15 1.08 3.76; N23 -1.55 1.89 1.89; C24 -1.10 3.10 2.60; H25 -0.58 2.84 3.54; H26 -1.96 3.75 2.86; H27 -0.41 3.70 1.96; Al(s) -0.86 1.66 0.00; Al(s) 1.52 -1.67 -0.04; Co(s) 1.52 0.83 0.05; Co(s) -0.79 -0.82 -0.21; Al(s) 1.52 3.36 -0.12; Co(s) 3.82 2.45 -0.01"}}, "notes": ["Whatever has over nine atoms other than H is in a wider cell than the rest. Each energy is taken against its own cell's clean slab.", "No barrier was sought between the gas and its adsorbed state."], "doubts": ["Some of these results are doubtful; see the notes after them."], "notes_on_the_results": {"doubts": ["Al(CH2CHCH2)(N(CH3)2)2* had the program's warning on its electronic state: unconfirmed nonmagnetic state."]}, "run_times": ["a search for a fragment's poses with the learned potential PET-MAD (139 atoms): 1,001 s on 16 vCPUs (AMD EPYC).", "a search for a step's saddles with the learned potential PET-MAD (139 atoms): 1,559 s on 16 vCPUs (Intel Xeon).", "rev-vdW-DF2 search for a saddle and its ends in our DFT code, with the learned potential PET-MAD choosing the steps (139 atoms): 1,142 s on 16 vCPUs (AMD EPYC).", "rev-vdW-DF2 relaxation of a slab in our DFT code (112 atoms): 90 s on 16 vCPUs (AMD EPYC).", "rev-vdW-DF2 single point on a slab in our DFT code, with a search for lower electronic states, 3 runs (112 to 139 atoms): 39 to 1,144 s each on 16 vCPUs (AMD EPYC).", "r²SCAN+rVV10 single point on a slab in our DFT code, with a search for lower electronic states, 2 runs (112 to 139 atoms): 229 to 235 s each on 16 vCPUs (AMD EPYC).", "optB88-vdW single point on a slab in our DFT code, with a search for lower electronic states, 2 runs (112 to 139 atoms): 44 to 59 s each on 16 vCPUs (AMD EPYC).", "RPBE single point on a slab in our DFT code, with a search for lower electronic states, 2 runs (112 to 139 atoms): 37 to 56 s each on 16 vCPUs (AMD EPYC).", "searches for saddles and their ends with a learned potential, and not DFT (139 atoms): 40 s on one shared H100.", "rev-vdW-DF2 force constants of an adsorbate by finite differences in our DFT code, 5 runs (139 atoms): 688 to 2,037 s each on 16 vCPUs (AMD EPYC, Intel Xeon)."]}